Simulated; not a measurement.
{"formula": "CoFeF4", "space_group": "Pnc2", "property": "band gap", "method": {"name": "HSE06, without phonons or spin–orbit coupling", "program": "dft", "known_error": "In our tests on 44 magnetic insulators of 3d metals, HSE06 missed the measured gap, mostly an edge of absorption, by 0.7 eV on average, and was usually too wide."}, "notes": ["Excitations within a partly filled d shell can absorb light far below this gap.", "The remaining notes are on the crystal's structure and ground state.", "r²SCAN+U can choose the wrong magnetic order, or give one to a crystal that really has none."], "structure": {"cell": {"a": 5.374, "b": 4.664, "c": 5.694}, "sites": [["Co", "2a", 0, 0, 0], ["Fe", "2b", 0.5, 0, 0.3009], ["F", "4c", 0.1635, 0.2331, 0.2651], ["F", "4c", 0.329, 0.7258, 0.5271]], "relaxed_in": "r²SCAN+U (U = 2.3 eV on Co and 2.5 eV on Fe)", "starting_structure": "a calculated one from the Alexandria database"}, "values": {"band_gap_eV": 3.59, "gap_type": "direct", "valence_top_at": "Γ", "conduction_bottom_at": "Γ", "least_direct_gap_eV": 3.59, "sizes_of_the_largest_moments_within_atomic_spheres_μB": {"Fe": 3.48, "Co": 2.65}}, "ground_state": {"method": "r²SCAN+U", "program": "dft", "energy_above_hull_meV_per_atom": 21, "band_gap_eV": 2.67, "magnetic_order": "antiferromagnetic"}, "notes_on_the_results": {"notes": ["The remaining notes are on the crystal's structure and ground state.", "Another structure of this formula, one built by analogy with a form of NaMnF₄, in space group P2_1/c, lies 20 meV per atom below the crystal."]}, "run_times": {"this_property": ["HSE06 single point with band energies (12 atoms, 54 k-points, bands at 6 k-points, spin-polarised): 32 s on 16 vCPUs (AMD EPYC)."]}}